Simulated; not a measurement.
{"formula": "YPdSb", "space_group": "F-43m", "property": "band gap", "method": {"name": "HSE06, without phonons or spin–orbit coupling, but for the values that name the coupling", "program": "dft", "known_error": "In our tests on nine compounds of Pd, Pt or Ir without moments, none an oxide, fluoride or chloride, HSE06 missed the measured gap by 0.3 eV on average, either way."}, "notes": ["HSE06's band edges were sought on its k-mesh, at points where the ground state's bands lie at or near their edges, and where its own levels pointed to a narrower gap. So a place that symmetry doesn't fix is usually taken from those bands, and is only rough.", "The change that spin–orbit coupling makes to the gap is from HSE06 made self-consistent with it.", "Coordinates of k are in the reciprocal axes of the conventional cell."], "structure": {"cell": {"a": 6.575}, "sites": [["Y", "4a", 0, 0, 0], ["Pd", "4c", 0.25, 0.25, 0.25], ["Sb", "4b", 0.5, 0.5, 0.5]], "relaxed_in": "r²SCAN", "starting_structure": "a calculated one from the Materials Project"}, "values": {"band_gap_eV": 0.44, "gap_type": "indirect", "valence_top_at": "Γ", "conduction_bottom_at": "X", "least_direct_gap_eV": 1.32, "least_direct_gap_at": "near k = (0.1, 0.04, 0)", "band_gap_with_spin_orbit_eV": 0.33, "least_direct_gap_with_spin_orbit_eV": 1.12}, "ground_state": {"method": "r²SCAN", "program": "dft", "energy_above_hull_meV_per_atom": 0, "band_gap_eV": 0.29, "band_gap_with_spin_orbit_eV": 0.21, "magnetic_order": "none"}, "run_times": {"this_property": ["HSE06 single point with band energies, 2 runs (3 atoms, bands at 1 k-point): 7 s (4×4×4 k-mesh) and 13 s (6×6×6 k-mesh) on 16 vCPUs (AMD EPYC).", "HSE06+SOC single point with band energies (3 atoms, 4×4×4 k-mesh, bands at 1 k-point): 30 s on 16 vCPUs (AMD EPYC).", "Together these used 13 vCPU-minutes."]}}